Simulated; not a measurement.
{"formula": "MgV4O8", "space_group": "Cm", "property": "magnetocrystalline anisotropy and orbital moments", "method": {"name": "r²SCAN with spin–orbit coupling, by second variation with a local stand-in for r²SCAN's exchange–correlation kernel in the spins' response", "program": "dft", "known_error": "On insulators with first-row d³ or high-spin d⁵ ions in our tests, it missed the measured anisotropy by up to 0.35 meV per magnetic atom."}, "notes": ["The finest k-mesh has 2,400 points, with 91 empty bands and a smearing of 0.1 eV.", "An element's sites are numbered as they come in the structure.", "The remaining notes are on the crystal's structure and ground state.", "In our tests on oxides, the gap in r²SCAN with a U missed measured ones by 0.5 eV on average, and was about as often too wide as too narrow.", "r²SCAN+U can choose the wrong magnetic order, or give one to a crystal that really has none."], "caution": "Some of these results are doubtful; see the notes after them.", "values": {"anisotropy_constant_MJ_per_m3": null}, "structure": {"cell": {"a": 14.23, "b": 2.949, "c": 9.357, "beta": 130.43}, "sites": [["Mg", "2a", 0, 0, 0], ["V", "2a", 0.0177, 0, 0.7065], ["V", "2a", 0.2921, 0, 0.6287], ["V", "2a", 0.5063, 0, 0.3622], ["V", "2a", 0.8086, 0, -0.0023], ["O", "2a", 0.1303, 0, 0.4539], ["O", "2a", 0.2013, 0, 0.9057], ["O", "2a", 0.4544, 0, 0.1013], ["O", "2a", 0.5038, 0, 0.8539], ["O", "2a", 0.5191, 0, 0.5754], ["O", "2a", 0.8118, 0, 0.7911], ["O", "2a", 0.8348, 0, 0.5507], ["O", "2a", 0.8807, 0, 0.2384]], "relaxed_in": "r²SCAN+U (U = 1 eV on V)", "starting_structure": "a calculated one from the Materials Project"}, "ground_state": {"method": "r²SCAN+U", "program": "dft", "energy_above_hull_meV_per_atom": 95, "magnetic_order": "ferromagnetic"}, "notes_on_the_results": {"notes": ["None of the figures below is given as a value, since r²SCAN loses the gap that the crystal has in its ground state.", "Spin–orbit coupling is added to the collinear state by second variation. In r²SCAN the spin moments within atomic spheres are V1 1.37, V2 0.95, V3 1.37, V4 0.97, O1 −0.08, O2 −0.04, O5 −0.09, O6 −0.04, O7 −0.04, O8 −0.06 μB. This calculation leaves out the U, so its moments and gap differ from the ground state's. The net spin moment gives μ₀M = 0.47 T.", "The easiest direction comes out as b. Spins along [−0.40 0 1] cost 0.0328 meV per magnetic atom more, and along [0.73 0 1], the hardest, 0.0409. The barrier between the first two is K = 0.141 MJ/m³, to within about 0.004 from the k-points and their smearing.", "Orbital moments within atomic spheres, in second variation, with the spins along b and then along [−0.40 0 1], and positive where parallel to the atom's spin: V1 −0.036 and −0.028; V2 −0.022 and −0.020; V3 −0.029 and −0.035; V4 −0.020 and −0.019 μB.", "The remaining notes are on the crystal's structure and ground state.", "Another structure of this formula, one from the Materials Project in space group C2/m, lies 28 meV per atom below the crystal."]}, "run_times": {"this_property": ["r²SCAN single point with force-theorem magnetic anisotropy, 3 runs (13 atoms, spin-polarised): from 76 s (120 k-points) to 5.4 min (300 k-points, 2,400-point k-mesh for the non-self-consistent bands) on 16 vCPUs, summing to 8.7 min.", "pymatgen, Ewald sums of magnetic dipoles: 1 s on 4 vCPUs (AMD EPYC).", "Together these used 2.3 vCPU-hours."]}}